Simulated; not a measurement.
{"formula": "SbSI", "space_group": "Pnma", "property": "the gap in a hybrid whose exact exchange follows the crystal's screening at every distance", "method": {"name": "a range-separated dielectric-dependent hybrid, starting from the crystal as relaxed in r²SCAN+rVV10", "program": "dft", "run_in": "DD-RSH-CAM with spin–orbit coupling", "in_general": "DD-RSH-CAM (Chen et al., 2018, Phys. Rev. Materials 2, 073803) has full exact exchange at short range, and at long range a share 1/ε∞, by r²SCAN. Elements beyond Ni bring spin–orbit coupling, except beside some lanthanides. Zero-point motion is omitted. On 37 semiconductors without O or Cu, at measured cells, its mean error was 0.16 eV, and plain HSE06's 0.22. Many oxides' gaps are 0.5 to 1 eV too wide. The DFT code gives the permittivity, the screening and the levels. Our own scripts fit the range, and find the band edges, taking levels between the k-mesh's points from a like hybrid of shorter range."}, "caution": "Some of these results are doubtful; see the notes after them.", "structure": {"cell": {"a": 8.633, "b": 4.087, "c": 10.227}, "sites": [["Sb", "4c", 0.1176, 0.25, 0.1238], ["S", "4c", 0.346, 0.25, 0.4548], ["I", "4c", 0.0088, 0.25, 0.6731]], "relaxed_in": "r²SCAN+rVV10", "starting_structure": "a measured one from the Crystallography Open Database"}, "values": {"band_gap_by_DD-RSH-CAM_in_eV": 2.16, "excess_of_the_least_direct_gap_over_the_band_gap_by_DD-RSH-CAM_in_eV": 0.13, "electronic_permittivity_by_r²SCAN": 9.06, "inverse_range_of_the_screening_in_Å⁻¹": 1.2}, "notes_on_the_results": {"notes": ["The DFT code calculated the crystal as relaxed in r²SCAN+rVV10, with no atom moved, and made its orbitals self-consistent in the dielectric-dependent hybrid DD-RSH-CAM. Here its share of exact exchange falls from 100% at short range to 11.0% at long range, and the rest is PBE's. The share is half way down when two electrons are 0.40 Å apart.", "The share at long range is the inverse of the electronic permittivity, which by perturbation theory in r²SCAN is 9.06, the mean of the principal values 6.39, 8.68 and 12.11. One share is a rough description of screening that differs so much by direction.", "The inverse range, μ = 1.20 Å⁻¹, is fitted to the screening, as calculated at 1476 wavevectors in the random-phase approximation on r²SCAN's bands.", "Band gap in DD-RSH-CAM, with spin–orbit coupling: 2.16 eV, indirect, from a point near k = (0.5, 0.14, 0) to a point near k = (0.3, 0, 0.43). The least direct gap is 2.29 eV, at a point near k = (0.3, 0, 0.43). Without the coupling the band gap is 2.38 eV. The change that the coupling makes was found on a coarser k-mesh. Here k is in the reciprocal axes of the conventional cell."]}, "run_times": {"this_calculation": ["r²SCAN DFPT permittivity and Born charges with their ground state (12 atoms, 40 k-points, 672-point k-mesh for the field's response in a reduced basis): 4.6 min on 16 vCPUs (AMD EPYC).", "RPA@r²SCAN dielectric matrix at one q-point with its ground state (12 atoms, 2 k-points, 1,505 empty bands, 150 eV screening cutoff): 47 s on 16 vCPUs (Intel Xeon).", "DD-RSH-CAM single point, 2 runs (12 atoms): 48 s (12 k-points) and 64 s (32 k-points) on 16 vCPUs (AMD EPYC).", "DD-RSH-CAM's screened stand-in single point with band energies, 2 runs (12 atoms): 80 s (12 k-points, bands at 9 k-points) and 2.1 min (32 k-points, bands at 7 k-points) on 16 vCPUs (AMD EPYC).", "r²SCAN+SOC single point with band energies (12 atoms, 16 k-points, with a search for the band edges over many further k-points): 18 min on 16 vCPUs (AMD EPYC).", "DD-RSH-CAM+SOC single point (12 atoms, 12 k-points): 5.6 min on 16 vCPUs (AMD EPYC).", "DD-RSH-CAM's screened stand-in+SOC single point with band energies (12 atoms, 12 k-points, bands at 5 k-points): 7.7 min on 32 vCPUs (AMD EPYC).", "Together these used 13 vCPU-hours."]}}